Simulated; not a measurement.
{"formula": "ScPtSb", "space_group": "F-43m", "property": "lattice thermal conductivity", "of": {"temperature_K": 600}, "method": {"name": "the phonons' Boltzmann equation with three-phonon, four-phonon and isotope scattering, and wave-like tunnelling between branches, on forces from r²SCAN", "program": "The DFT code, phono3py 4.13 and FourPhonon 1.3, with our own scripts for the force constants", "known_error": "In our test of r²SCAN near 300 K on 44 crystals that are bonded in three dimensions, it lay typically 13% above single crystals' measured values and 50% above polycrystals', and one in ten was off by a factor of 2."}, "notes": ["The crystal is taken as perfectly ordered, and any mixing of its elements on one kind of site, as in a solid solution, would usually lower the conductivity, and greatly if their masses differ widely.", "The conductivity is a mean over directions, for the perfect lattice as it is at 0 K, whether or not that survives to this temperature.", "The force constants were fitted to the forces in 78 randomly displaced supercells, with Born charges found by perturbation theory with r²SCAN.", "The strongest bonds set the cubic forces' share, which says little of a loosely held atom.", "The carriers' medians are weighted by the heat that each mode carries, and that of the free path needn't be the product of the other two. These medians follow whichever modes still carry the heat, so more scattering can raise them.", "Branches are counted from the lowest at each wavevector.", "The phonons' mesh has 4,913 wavevectors, and a listed mode's share of the heat is that of all its equivalent wavevectors together. The modes nearest Γ also stand for the longer waves that the mesh misses, so their shares, and those of the lowest frequencies, depend on the mesh.", "Tunnelling between branches is in the conductivity, and is left out of the shares of the heat and of the medians.", "The grains' walls are taken to scatter every phonon.", "Wavevectors q are in the reciprocal axes of the conventional cell.", "The values leave out spin–orbit coupling.", "The remaining notes are on the crystal's structure and ground state.", "With spin–orbit coupling a gap in r²SCAN is usually too narrow, so it needn't be nearer the real one than the gap without."], "caution": "The crystal's structure or ground state is in some doubt; see the notes after the results.", "values": {"conductivity_W_per_m_K": 5.7, "isotopically_pure_conductivity_W_per_m_K": 5.7, "conductivity_in_100_nm_grains_W_per_m_K": 3.7, "frequency_below_which_heat_is_carried_in_100_nm_grains_cm-1": {"50%": 64, "90%": 137}, "percent_of_heat_by_the_lowest_three_branches_in_100_nm_grains": 89, "lattice_thermal_diffusivity_mm2_per_s": 3.0, "isochoric_heat_capacity_MJ_per_m3_K": 1.91, "heat_carriers": {"median_free_path_nm": 40, "median_speed_km_per_s": 2.2, "median_lifetime_ps": 18, "percent_of_heat_capacity_that_carries_half_the_heat": 1.5}, "frequency_below_which_heat_is_carried_cm-1": {"50%": 53, "90%": 100}, "percent_of_heat_by_frequency_cm-1": {"0 to 20": 8, "20 to 40": 20, "40 to 60": 31, "60 to 80": 20, "80 to 100": 12, "100 to 120": 2, "120 to 140": 1, "140 to 160": 3, "over 160": 3}, "percent_of_heat_by_branch": {"1": 30, "2": 27, "3": 35, "4": 3, "5": 1, "6": 1, "7 to 9": 3}, "modes_that_carry_the_most_heat": [{"branch": 3, "at": "q = (3/17, 1/17, 1/17)", "equivalent_wavevectors": 24, "frequency_cm-1": 46, "speed_km_per_s": 4.2, "lifetime_ps": 46, "percent_of_heat": 5.7}, {"branch": 3, "at": "q = (2/17, 0, 0)", "equivalent_wavevectors": 6, "frequency_cm-1": 28, "speed_km_per_s": 4.3, "lifetime_ps": 100, "percent_of_heat": 4.6}, {"branch": 3, "at": "q = (1/17, 1/17, 1/17)", "equivalent_wavevectors": 8, "frequency_cm-1": 25, "speed_km_per_s": 4.7, "lifetime_ps": 55, "percent_of_heat": 4.0}, {"branch": 3, "at": "q = (2/17, 2/17, 0)", "equivalent_wavevectors": 12, "frequency_cm-1": 40, "speed_km_per_s": 4.3, "lifetime_ps": 36, "percent_of_heat": 2.6}, {"branch": 1, "at": "q = (1/17, 1/17, 1/17)", "equivalent_wavevectors": 8, "frequency_cm-1": 13, "speed_km_per_s": 2.4, "lifetime_ps": 130, "percent_of_heat": 2.5}, {"branch": 2, "at": "q = (1/17, 1/17, 1/17)", "equivalent_wavevectors": 8, "frequency_cm-1": 13, "speed_km_per_s": 2.4, "lifetime_ps": 130, "percent_of_heat": 2.5}, {"branch": 3, "at": "q = (4/17, 2/17, 0)", "equivalent_wavevectors": 24, "frequency_cm-1": 60, "speed_km_per_s": 3.8, "lifetime_ps": 24, "percent_of_heat": 2.2}, {"branch": 3, "at": "q = (3/17, 3/17, 1/17)", "equivalent_wavevectors": 24, "frequency_cm-1": 60, "speed_km_per_s": 3.8, "lifetime_ps": 22, "percent_of_heat": 2.1}], "heat_capacity_weighted_anharmonic_linewidth_percent_of_frequency": 1.4, "cubic_forces_at_classical_thermal_displacements_percent_of_harmonic": 22, "four_phonon_percent_of_heat_carrying_phonons_scattering": 8, "tunnelling_percent_of_conductivity": 1}, "structure": {"cell": {"a": 6.352}, "sites": [["Sc", "4a", 0, 0, 0], ["Pt", "4c", 0.25, 0.25, 0.25], ["Sb", "4b", 0.5, 0.5, 0.5]], "relaxed_in": "r²SCAN", "starting_structure": "a calculated one from the Materials Project"}, "ground_state": {"method": "r²SCAN", "program": "dft", "energy_above_hull_meV_per_atom": 0, "magnetic_order": "none"}, "notes_on_the_results": {"notes": ["The conductivity would be 10% higher without four-phonon scattering, and 2% lower in the relaxation-time approximation.", "Our own correction for the longest sound waves, which phono3py's mesh samples poorly, gives 8% of the conductivity.", "By the fitted force constants, the lowest optical mode at Γ is 153 cm⁻¹, with 58% of its kinetic energy on Sb and 42% on Pt; and the lowest mode of the waves that double the cell, at L, is 73 cm⁻¹, moving the atoms mostly across the wavevector, with 76% of its kinetic energy on Pt and 19% on Sb.", "A separate calculation of its harmonic spectrum, by frozen waves, found no imaginary mode at its own wavevectors.", "The remaining notes are on the crystal's structure and ground state.", "Without spin–orbit coupling, a narrow gap in r²SCAN of a compound of Sb, Te, Hg or Tl can be too wide as well as too narrow."]}, "run_times": {"this_property": ["Drawing of randomly displaced supercells: 1 s on 4 vCPUs (AMD EPYC).", "r²SCAN single point, 74 runs: from 13 s (18 atoms, 24 k-points) to 36 s (24 atoms, 18 k-points) on 4 vCPUs (AMD EPYC), summing to 32 min.", "r²SCAN single point, 8 runs (30 atoms): from 11 s (18 k-points) to 22 s (3×3×3 k-mesh) on 16 vCPUs (AMD EPYC), summing to 2.3 min.", "r²SCAN DFPT permittivity and Born charges with their ground state (3 atoms, 7×7×7 k-mesh, further k-points of its own for the field's response): 14 s on 4 vCPUs (AMD EPYC).", "phono3py and FourPhonon, phonon Boltzmann transport with three-phonon scattering and randomly sampled four-phonon processes, after a fit of force constants to given forces (3 atoms, 4,913 three-phonon q-points): 99 s on 16 vCPUs (Intel Xeon).", "Together these used 3.2 vCPU-hours."]}}